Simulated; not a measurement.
{"formula": "Ba2Ca2Bi3", "space_group": "C2/m", "property": "band gap", "method": {"name": "HSE06, without phonons or spin–orbit coupling, but for the values that name the coupling", "program": "dft", "known_error": "In our tests on 56 compounds of Tl, Pb or Bi, HSE06 without spin–orbit coupling missed the measured gap by 0.5 eV on average, and was usually too wide."}, "notes": ["HSE06's band edges were sought on its k-mesh, at points where the ground state's bands lie at or near their edges, and where its own levels pointed to a narrower gap. So a place that symmetry doesn't fix is usually taken from those bands, and is only rough.", "The change that spin–orbit coupling makes to the gap is from HSE06 made self-consistent with it.", "In our tests on 16 gaps under 4 eV, HSE06 with the coupling was 0.2 eV narrower than measured on average, and it can be 1 eV narrower in an ionic crystal.", "Coordinates of k are in the reciprocal axes of the conventional cell.", "The remaining notes are on the crystal's structure and ground state.", "The ground state's two gaps alone don't show whether spin–orbit coupling has inverted the bands."], "caution": "Some of these results are doubtful; see the notes after them.", "structure": {"cell": {"a": 18.502, "b": 5.262, "c": 14.513, "beta": 127.23}, "sites": [["Ba", "4i", 0.1109, 0, 0.4626], ["Ba", "4i", 0.2302, 0, 0.8236], ["Ca", "4i", 0.0917, 0, 0.1641], ["Ca", "4i", 0.4439, 0, 0.1743], ["Bi", "4i", 0.1312, 0, 0.9784], ["Bi", "4i", 0.3464, 0, 0.6847], ["Bi", "4i", 0.4141, 0, 0.3756]], "relaxed_in": "r²SCAN+rVV10", "starting_structure": "a calculated one from the Alexandria database"}, "values": {"band_gap_eV": 0.86, "gap_type": "indirect", "valence_top_at": "zone-boundary point k = (1, 0, 0)", "conduction_bottom_at": "near k = (0.2, 0, 0.23)", "least_direct_gap_eV": 0.97, "least_direct_gap_at": "zone-boundary point k = (1, 0, −0.5)", "band_gap_with_spin_orbit_eV": 0.59, "least_direct_gap_with_spin_orbit_eV": 0.64}, "ground_state": {"method": "r²SCAN+rVV10", "program": "dft", "energy_above_hull_meV_per_atom": 45, "band_gap_eV": 0.67, "band_gap_with_spin_orbit_eV": 0.44, "magnetic_order": "none"}, "notes_on_the_results": {"notes": ["At their nearest, the two edges' k-points lie 0.28 Å⁻¹ apart.", "In so narrow a gap the coupling may have inverted the bands, which this calculation doesn't check."]}, "run_times": {"this_property": ["HSE06 single point with band energies (14 atoms, 30 k-points, bands at 7 k-points): 23 s on 32 vCPUs (AMD EPYC).", "HSE06 single point with band energies, 2 runs (14 atoms): 25 s (10 k-points, bands at 7 k-points) and 73 s (16 k-points, bands at 6 k-points) on 16 vCPUs.", "HSE06+SOC single point with band energies (14 atoms, 16 k-points, bands at 2 k-points): 4.7 min on 32 vCPUs (Intel Xeon).", "Together these used 3.2 vCPU-hours."]}}